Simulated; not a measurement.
{"formula": "Ba2GaTe", "space_group": "Cmcm", "property": "magnetic ground state among collinear orders", "method": {"name": "r²SCAN+rVV10", "program": "dft", "known_error": "On metals with no moment on V to Ni or in an f shell in our tests, it told rightly whether a magnet has a net moment or is an antiferromagnet in 4 of 7, gave moments to 7 of 18 that have no magnetic order, and made weak magnets' moments several times too large. Its competing phases and elements may have used any of our builds. Put on one zero, their energies agreed within 0.13 meV per atom in nine of ten, but about one magnetic run in fifty ended in another state."}, "notes": ["The moments are spins alone, and a site's is that within a sphere whose radius is about 0.4 of its atom's shortest bond.", "The values with spin–orbit coupling rest on a further run, with no atom moved and the spins started along c. All the others leave it out.", "r²SCAN+rVV10 can give a metal moments that are too large, or that the real one lacks, and can choose the wrong order."], "caution": "Some of these results are doubtful; see the notes after them.", "values": {"magnetic_order": "antiferromagnetic", "kind_of_order_is_decided_in_this_method": true, "net_moment_μB_per_formula_unit": 0.0, "site_moments_μB": {"Ga": [0.17, -0.17]}, "with_spin_orbit": {"sizes_of_spin_moments_μB": {"Ga": 0.17}}, "without_it_on_the_same_k_points": {"sizes_of_spin_moments_μB": {"Ga": 0.17}}, "list_of_orders": [{"order": "weak moments", "energy_meV_per_magnetic_atom": -25}, {"order": "parallel spins (0.1 μB on Ga)", "energy_meV_per_magnetic_atom": 0}, {"order": "no moments", "energy_meV_per_magnetic_atom": 17.0}]}, "structure": {"cell": {"a": 4.91, "b": 27.422, "c": 4.785}, "sites": [["Ba", "4c", 0, 0.0633, 0.25], ["Ba", "4c", 0, 0.3172, 0.25], ["Ga", "4c", 0, 0.4705, 0.25], ["Te", "4c", 0, 0.1897, 0.25]], "relaxed_in": "r²SCAN+rVV10", "starting_structure": "a calculated one from the Alexandria database"}, "ground_state": {"method": "r²SCAN+rVV10", "program": "dft", "energy_above_hull_meV_per_atom": 67}, "notes_on_the_results": {"notes": ["By their coarse meshes of k-points, the list's energies can be several meV off.", "Spins are opposed in all of the Ga–Ga pairs at 2.89 Å. The spins form alternating (112) layers, 2.1 Å apart.", "This is the lowest state found from seven collinear starts. The list's distances and energies, per Ga, are from rougher runs with fewer k-points, on the structure relaxed from parallel spins. With the two compared states relaxed and with the full k-points, this state lies 53 meV per Ga below parallel spins.", "This order ends lower than in the list, after a relaxation that strains the crystal by up to 2.6% and shifts atoms by up to 0.10 Å.", "The ground state's bands, in r²SCAN+rVV10, touch or overlap only slightly, and that functional can close a real gap."]}}